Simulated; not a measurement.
{"film": "Cu", "face": "Cu(111)", "precursor": "[Cu(Me-amd)]2", "co_reactants": ["HI", "H2"], "abbreviations": {"HMe-amd": "N,N'-dimethylacetamidine, C4H10N2", "Me-amd": "N,N'-dimethylacetamidinate, C4H9N2"}, "about": "A calculated cycle of thermal atomic layer deposition (ALD), in growth on one face of the film itself, so it says nothing of nucleation on another material. Its values are calculated, and use a measurement only where they say so. The precursor and the process may never have been tried, and volatility wasn't calculated. * marks an adsorbed species, (g) a gas and (s) a solid. Formulas show which atoms are joined, and no multiple bonds.", "caveat": "In rev-vdW-DF2's tests of this slab with Cl, CO and an adatom, a finer k-mesh than the energies' moved an energy of adsorption by up to 0.02 eV (1.4%), a wider cell (where the site was the same) by 0.03 eV (2.2%), and more held layers by 0.04 eV (3.0%), where the percentages are of those energies' mean size.", "series": ["Thermal ALD on Cu(111) with HI and then H2, in which the metal's precursor changes", "Thermal ALD on Cu(111) from [Cu(Me-amd)]2, in which the co-reactant changes", "Thermal ALD from [Cu(Me-amd)]2 and HI and then H2, in which the film or its face changes"], "conditions": "[Cu(Me-amd)]2 at 10 Pa for 2 s, then HI at 100 Pa for 10 s, then H2 at 100 Pa for 10 s, each followed by 5 s in vacuum. Single Cu(Me-amd) units are in equilibrium with larger molecules, which are taken to land as such units with no barrier.", "method": {"slab": "The slab was cut from the crystal at rev-vdW-DF2's lattice (a = 3.608 Å), and is 6.2 Å thick, with its lowest 50% of atoms held.", "dft": "Plane-wave PAW DFT in our DFT code. Each adsorbed fragment and each step was calculated alone on a slab about 11 to 14 Å wide. Learned potentials proposed poses and paths, and rev-vdW-DF2 gave the structures and the adsorbates' harmonic vibrations. r²SCAN+rVV10, optB88-vdW and RPBE are single points on those. optB88-vdW is close kin to rev-vdW-DF2, so their agreement shows little. RPBE has no dispersion, and can leave a molecule unbound on those structures, which acts as a false barrier to its landing, so its kinetics means little for bulky precursors.", "network": "The steps were listed by rule: the loss of each ligand, the scissions of small fragments, chosen transfers of H and of ligands, and the ways to volatile products. A step outside that list may be faster. A metal complex or silane that any of our cycles doses is taken only in the pose in which it lands, even where a step makes it on the face. Some have a form that is lower by 0.2 to about 2 eV, so such a step can be far too slow. A larger ligand breaks down only by the one or two routes that a rough search with the learned potential PET-MAD found easiest, and takes H in one order. That choice matters: for one Ru precursor, adding other cycles' carbon fragments cut the growth 7 to 600 times, and the precursor's own deposition thousands of times.", "rates": "Harmonic transition-state theory, on the adsorbates' own modes less a saddle's lowest, with those under 50 cm⁻¹ raised to that, and ideal gases with their full entropy. There's no tunnelling, and equivalent paths count once. Diffusion and a molecule's landing in its adsorbed state are assumed to have no barrier. An atom joins or leaves a solid, with no barrier, as a bare adatom. On a flat face a lone one usually lies well above the solid, so the last ligand may leave more easily at a real step or island. A metal atom can also do so with one of the face's O, as at a kink, and in a further run with one halogen. Either can give etching, which may or may not be real. Where DFT's layers of a compound film's own elements, or of Al or Zn, gather into islands, atoms also pass straight between those and the solids, which can speed etching as well as growth, though a step's values are a lone adatom's. Other atoms first have to leave theirs.", "simulation": "Our own mean-field rate equations, with 15 sites a nm² and nothing fitted to measurements, ran from the clean face for up to 100 cycles. Residues can go on building up for thousands, so even a growth that isn't marked as still changing may later fall, or stop. By-products never return, one with a metal, Si or B but no C or H leaves no faster than its vapour pressure in that functional allows (where it isn't also a reactant, and the calculated solids and 100 Pa of O2 can make it up; RPBE's is often many powers of ten above the others', and can give false etching), and the face keeps its structure. In a cycle, residues stay on top and block the face, and a solid that their chemical potentials favour is only noted. The precursor was also run by itself, on the steps that all its cycles on this face share, and once more with its metal's carbides, nitrides, oxides and phosphides free to grow and one atomic layer of the film within reach. Any carbon of its own can also become graphite, with no barrier, in a third such run, and in no other. In those three its own O, and its N except on a nitride, are crowded as its other fragments are. No other solid has a surface of its own, so the model can miss the growth of an oxide that ends a real window. The cycles ended sooner only where they repeated exactly, or were very slow to integrate. Any others are marked as still changing if their deposit varied by over 5% plus 0.005 atoms a nm² in the last 30, unless they swing. A swing's mean can depend on the time steps. Bare foreign adatoms that are under 1e-20 a site name no solid, unless the face also holds islands of them, or bare carbon chains.", "crowding": "A fragment's binding weakens as in DFT's layers of it, or of one with the same two or more atoms other than H, and steeply beyond the densest, which a small cell can make too sharp for a large ligand. Any other, and NH3, is raised by the layer's spreading pressure times its van der Waals footprint, and if it's volatile by at most its binding. Any attraction in DFT's layers is left out, unless single atoms gather into islands. A gas with a calculated vapour pressure counts as volatile above 1e-4 Pa, a sharp switch that can itself start or stop the growth. Only this cycle's own layers lend their curves, so another cycle on this face may crowd the same fragment differently. A molecule that may lie on top of the layer takes almost no room, so one that evaporates slowly can pile up past a layer. A metal complex's saddle is raised as its reactants are, and any other by the mean of its two sides. There are no hydrogen bonds between unlike species, so NH3 and H2O are hindered too much. In 5678 of our rev-vdW-DF2 calculations of a fragment or a saddle in a layer of another, made after this rule was chosen, the mean rise was 0.52 eV, and 0.80 eV by this rule, whose mean error was 0.50 eV (77% of the rises' mean size). 40% of those layers were of O, CO, Cl or F, and 75% on pure metals. A full layer can jam, since a step's products need their whole size in it, which can give a false lack of growth. Growth can be very sensitive to those sizes: making one residue 7% smaller cut one cycle's a hundredfold, and giving fragments that differ only in H their own sizes, in place of one, moved some onsets by over 200 K, in several functionals alike. The model also assumes that H crowds only H, that bare metal atoms crowd only each other, that a co-reactant's own O, N, halogen, Si, B, Al or Zn species crowd only each other (but for O beside a halide or oxide precursor), and that all the rest crowd each other. In DFT's layers those groups do crowd each other. The assumption stands in for a real layer's defects and for reactions on top of it, so the groups' amounts can add up to more than a real face holds. One further run has a single group. Where a layer was calculated in two cells, and its lone fragment binds more strongly in the wider one than in the narrower, that gain is left out, as is any smaller repulsion."}, "checks_against_measurements": ["This model missed our pass mark against published processes (70% of each outcome right, and temperatures within 50 K, better than guessing their median and 75% in order). So did an earlier version, whose cases guided its changes. It ran at its own doses, on flat faces, and is fitted to no case, but wasn't built blind to any. Growth counted, self-limited or not, at any temperature that the paper tried, unless one foreign solid stayed favoured. The figures are rev-vdW-DF2's. Its new cases are too few for a pass. Of 6 processes that grew the metal, it grew it in 3, but all of those are just old cases with one more dose. In 6 that grew an oxide or a nitride, it grew no metal, but nothing else either. For 7 precursors, its temperatures of decomposition were a mean 219 K from the published ones (42% of the absolute temperature; +162 K with its sign), or 120 K (23%; +40 K) if their carbon can become graphite, against 85 K for guessing their median. Many of the published ones are only upper bounds, and one is disputed. On the old cases, which are no test of the changes, it grew the metal in 19 of the 24 that did (RPBE in 4, and rev-vdW-DF2 in 2 if every adsorbate crowds every other), and wrongly in 3 of the 11 that didn't. It was off by 78 K (16%; +58 K) in 18 lowest reported temperatures of growth, against 47 K for guessing, and by 267 K (50%; +255 K) in 8 of decomposition, or 126 K (24%; +37 K) with graphite, against 86 K. Temperatures outside 50 to 650 °C count as those ends, and without graphite 9 of the 15 precursors didn't decompose below 650 °C. Most of the processes that grew the metal burn the ligands of Ru, Rh or Ir, and none confirms the model's growth from a chloride, or of a silicide or an aluminide.", "The model also missed our pass mark on published processes for Co, Cu, Ni, Pt, W and four nitrides, with no silicide or aluminide among them. They were listed beforehand, but the model was then changed after runs on closely related cycles, and a few weren't calculated. In rev-vdW-DF2 it grew the metal in 13 of 15 that did (7 if every adsorbate crowds every other, and 4 in RPBE), though two of those were only a Cu precursor's own decomposition. The count stayed at 13 until more of nitrogen's steps were added, which made it 14, but that came after these results had been seen, so the gain is no test. It grew the metal in just 2 of 12 more that had been set aside as poorer tests. It grew a conducting nitride in 2 of 10 that did, and only from 450 °C. Of 28 that gave an oxide, another nitride or nothing, it wrongly grew the conductor in 11 (4 with that crowding), and nothing in 14. With O₂ or O₃ as the only co-reactant, all 12 processes of Co, Cu, Ni and W really gave oxides, but it gave the metal in 7. It was off by a mean 122 K (23% of the absolute temperature; +89 K with its sign) in 11 lowest reported temperatures of growth, most of all on the nitrides, against 79 K for guessing their median. In 11 temperatures of decomposition, many only bounds and none on Cu or Ni, it was off by 264 K (51%; +264 K), or 135 K (26%; +84 K) with graphite, against 66 K. Those figures count as 650 °C the 2 that didn't grow below that, and the 7 that didn't decompose (1 with graphite).", "Against the tabulated enthalpies of 26 whole reactions of 12 precursors (halides, carbonyls and RuO₄), for each molecule of precursor, the mean absolute error was 1.57 eV (47% of the mean size) in rev-vdW-DF2, 1.59 (47%) in r²SCAN+rVV10, 1.94 (57%) in optB88-vdW and 1.76 (52%) in RPBE. Every one was too far uphill in every method, so the methods' spread doesn't show this error. VASP repeated three of them in all but RPBE, and was a further 0.05 to 0.36 eV uphill (2% to 13% of the error). In rev-vdW-DF2, 93 differences between them of over 0.3 eV (5.1 on average) were 15% off, and 95% had the right sign. So rev-vdW-DF2 missed our pass mark (0.5 eV and 15%). For 3 that burn two precursors' ligands, the mean absolute error was 5.53 eV (8.9% of the mean size) in rev-vdW-DF2, 4.46 (7.1%) in r²SCAN+rVV10, 5.67 (9.1%) in optB88-vdW and 4.88 (7.8%) in RPBE. So rev-vdW-DF2 missed our pass mark (the same).", "Against 15 barriers of small molecules on Ru, Rh, Ir and NiAl, derived from measurements (three are those of functionals that match molecular beams, one of them RPBE), the mean absolute error was 0.41 eV (46% of the mean size) in rev-vdW-DF2, 0.50 (55%) in r²SCAN+rVV10, 0.35 (39%) in optB88-vdW and 0.16 (18%) in RPBE. On average rev-vdW-DF2 put the 7 from the gas 0.56 eV (77%) too low, the 5 splittings on the surface 0.29 eV (31%) too low and the 3 recombinations 0.28 eV (22%) too high. In rev-vdW-DF2, 29 differences between them of over 0.2 eV (0.87 on average) were 58% off, and 86% had the right sign. So rev-vdW-DF2 missed our pass mark (0.2 eV and 25%, with differences under 50% off and 85% right in sign). RPBE met it. Trends between faces are barely tested. No measured case had a halogen, a precursor or a large ligand, or was on Mo or a silicide.", "Against 9 binding energies of H, O and small molecules on Ru, Rh and Ir, derived from measurements, the mean absolute error was 0.33 eV (29% of the mean size) in rev-vdW-DF2, 0.49 (43%) in r²SCAN+rVV10, 0.33 (29%) in optB88-vdW and 0.29 (25%) in RPBE. In rev-vdW-DF2, all of them were too strong. RPBE's error is mostly that of NH₃ and two alkanes, which it binds too weakly or not at all. In rev-vdW-DF2, 7 differences between them of over 0.2 eV (0.61 on average) were 25% off, and 100% had the right sign. So rev-vdW-DF2 missed our pass mark (0.2 eV and 25%, with differences under 50% off and 85% right in sign). Trends between faces are barely tested. No measured case had a halogen, a precursor or a large ligand, or was on Mo or a compound."], "this_network": {"fragments": 54, "steps": {"with a saddle": 77, "with no saddle on their lowest proposed path": 1, "with an estimated top": 3, "dropped, since a fragment of theirs falls apart by itself": 1}, "layers": 13}, "how_steps_are_given": "Each functional's list is the reaction energy and the barrier (electronic, in eV), and log10 of the rate constant per second at 200, 300 and 400 °C. All are for the bare face, and count from reactants that lie apart, so crowding changes them. A rate is the constant times each reactant's coverage, and a landing's is for one site at its dose's pressure. The bonds and the prefactor are rev-vdW-DF2's, and the prefactor goes with the electronic barrier at 300 °C. The lists of fastest steps rank only scissions, chosen transfers and desorption, and not additions or most other reverse steps, which may be faster.", "cycle": {"simulation": "rev-vdW-DF2's at 100 °C", "outcome": "self-limited growth", "its last cycle's balance for each Cu atom, to two figures, without traces but with side reactions, which an endless supply of gas can make huge": "0.5 [Cu(Me-amd)]2(g) + 0.27 H2(g) + 0.34 HI(g) → Cu(s) + 0.94 HMe-amd(g) + 0.063 CH3NC(CH3)NCH2(g) + 0.17 I2(g)", "route": "One closed route along that cycle's net flows, for one unit of Cu. Others run beside it, so its net reaction needn't be the balance. On balance this route takes up no HI.", "net": {"reaction": "1/2 [Cu(Me-amd)]2(g) + 1/2 H2(g) → Cu(s) + HMe-amd(g)", "electronic energy, and free energy at 200, 300 and 400 °C with each gas at 1 bar, in eV": {"rev-vdW-DF2": [-0.7, -0.76, -0.79, -0.82], "r²SCAN+rVV10": [-0.88, -0.94, -0.98, -1.01], "optB88-vdW": [-0.63, -0.69, -0.72, -0.75], "RPBE": [-0.69, -0.76, -0.79, -0.82]}, "agreement": "The functionals agree on the sign at 300 °C, where they differ by up to 0.26 eV, or 32% of its mean size.", "by_other_methods": {"about": "Enthalpy at 298 K, partly from measurement. The gases and the solid's free atoms are in each method, in Gaussians, with rev-vdW-DF2's vibrations. The atoms condense by their elements' measured enthalpies of sublimation (CRC Handbook, 2000), and a compound forms from its elements in rev-vdW-DF2. It has no spin–orbit coupling, whose lowering of a heavy atom would put deposition further downhill. No rate or simulation uses it. Against the tabulated enthalpies of 12 reductions of gaseous halides and oxides by H₂, the mean absolute error was 0.46 eV (20% of the mean size) in ωB97M-V, 0.55 (23%) in ωB97M(2) and 0.35 (15%) in CCSD(T). So ωB97M-V missed our pass mark (0.5 eV and 15%). On the 26 reactions by which the slabs' methods were checked, the mean absolute error was 0.72 eV (21% of the mean size) in ωB97M-V, 0.85 (25%) in ωB97M(2) and 0.32 (9.4%) in CCSD(T). On the 3 that burn ligands, the mean absolute error was 1.68 eV (2.7% of the mean size) in ωB97M-V, 1.68 (2.7%) in ωB97M(2) and 0.32 (2.1%) in CCSD(T) (on the 1 that gave a value). No scored case had Rh or Ir.", "enthalpy_at_25_°C_eV": {"CCSD(T)": -0.18, "ωB97M-V": -0.65, "ωB97M(2)": -0.28}}}, "doses": [{"dose": "[Cu(Me-amd)]2", "sum": "1/2 [Cu(Me-amd)]2(g) → Cu(s) + Me-amd*", "steps": [{"step": "[Cu(Me-amd)]2(g) → 2 Cu(Me-amd)*", "times": "1/2", "rev-vdW-DF2": [-1.47, 0.0, 3.7, 3.6, 3.6], "r²SCAN+rVV10": [-2.26, 0.0, 3.7, 3.6, 3.6], "optB88-vdW": [-1.63, 0.0, 3.7, 3.6, 3.6], "RPBE": [0.97, 0.97, -12.7, -10.7, -9.3]}, {"step": "Cu(Me-amd)* → Cu* + Me-amd*", "rev-vdW-DF2": [0.08, 0.15, 11.3, 11.5, 11.7], "r²SCAN+rVV10": [0.14, 0.2, 10.7, 11.0, 11.3], "optB88-vdW": [0.07, 0.13, 11.4, 11.6, 11.8], "RPBE": [-0.04, 0.13, 11.5, 11.7, 11.9], "bonds_at_the_saddle": "Cu–N 2.87 Å", "log10_prefactor": 12.8}, {"step": "Cu* → Cu(s)", "reaction_energy_eV": {"rev-vdW-DF2": -0.81, "r²SCAN+rVV10": -0.97, "optB88-vdW": -0.76, "RPBE": -0.7}}]}, {"dose": "H2", "sum": "Me-amd* + 1/2 H2(g) → HMe-amd(g)", "steps": [{"step": "H2(g) → H2*", "times": "1/2", "rev-vdW-DF2": [-0.04, 0.0, 5.8, 5.7, 5.7], "r²SCAN+rVV10": [-0.05, 0.0, 5.8, 5.7, 5.7], "optB88-vdW": [-0.05, 0.0, 5.8, 5.7, 5.7], "RPBE": [0.02, 0.02, 5.8, 5.7, 5.7]}, {"step": "H2* → 2 H*", "times": "1/2", "rev-vdW-DF2": [-0.37, 0.55, 4.8, 5.6, 6.2], "r²SCAN+rVV10": [-0.67, 0.33, 7.1, 7.5, 7.7], "optB88-vdW": [-0.27, 0.67, 3.5, 4.6, 5.3], "RPBE": [-0.19, 0.75, 2.7, 3.9, 4.7], "bonds_at_the_saddle": "H–H 1.00 Å", "log10_prefactor": 10.4}, {"step": "Me-amd* + H* → HMe-amd*", "rev-vdW-DF2": [-0.02, 0.79, 5.1, 6.5, 7.5], "r²SCAN+rVV10": [0.19, 0.92, 3.7, 5.3, 6.5], "optB88-vdW": [-0.05, 0.83, 4.6, 6.1, 7.2], "RPBE": [-0.26, 0.82, 4.7, 6.2, 7.3], "bonds_at_the_saddle": "N–H 1.51 Å", "log10_prefactor": 13.4}, {"step": "HMe-amd* → HMe-amd(g)", "rev-vdW-DF2": [1.0, 1.0, 7.5, 9.1, 10.3], "r²SCAN+rVV10": [1.24, 1.24, 4.8, 7.0, 8.4], "optB88-vdW": [1.09, 1.09, 6.5, 8.3, 9.6], "RPBE": [-0.1, 0.0, 13.0, 13.1, 13.1], "log10_prefactor": 17.9}]}]}, "competing_reactions": {"fastest_steps_of_each_reactant_and_ligand": {"Cu(Me-amd)*": [{"step": "Cu(Me-amd)* → Cu* + Me-amd*", "values": "as above"}, {"step": "Cu(Me-amd)* + H* → Cu* + HMe-amd*", "note": "Its top is the highest of several saddles.", "rev-vdW-DF2": [0.05, 0.77, 6.0, 7.3, 8.3], "r²SCAN+rVV10": [0.33, 0.94, 4.1, 5.8, 7.0], "optB88-vdW": [0.02, 0.79, 5.6, 7.1, 8.1], "RPBE": [-0.3, 0.68, 6.8, 8.1, 8.9], "bonds_at_the_saddle": "Cu–N 1.99 Å, N–H 1.57 Å", "log10_prefactor": 14.1}, {"step": "Cu(Me-amd)* → Cu(CH3NC(CH3)NCH2)* + H*", "rev-vdW-DF2": [0.6, 1.01, 4.5, 6.0, 7.2], "r²SCAN+rVV10": [0.45, 1.03, 4.3, 5.9, 7.1], "optB88-vdW": [0.71, 1.06, 3.9, 5.6, 6.8], "RPBE": [0.49, 1.03, 4.2, 5.8, 7.0], "bonds_at_the_saddle": "C–H 1.79 Å", "log10_prefactor": 14.9}, {"step": "Cu(Me-amd)* → Cu(Me-amd)(g)", "rev-vdW-DF2": [3.0, 3.0, -11.6, -6.2, -2.5], "r²SCAN+rVV10": [3.62, 3.62, -18.2, -11.6, -7.1], "optB88-vdW": [3.09, 3.09, -12.6, -7.0, -3.2], "RPBE": [1.47, 1.47, 4.7, 7.2, 9.0], "log10_prefactor": 20.2}], "HI*": [{"step": "Me-amd* + HI* → HMe-amd* + I*", "note": "Its lowest proposed path had no saddle. Any further barrier is the height of a pose on that path over the lowest one.", "rev-vdW-DF2": [-1.62, 0.0, 12.5, 12.5, 12.5], "r²SCAN+rVV10": [-1.74, 0.0, 12.5, 12.5, 12.5], "optB88-vdW": [-1.59, 0.0, 12.7, 12.7, 12.6], "RPBE": [-1.69, 0.15, 10.8, 11.1, 11.3], "log10_prefactor": 12.5}, {"step": "HI* → H* + I*", "note": "Its top isn't a converged saddle, but is held where a learned potential's was.", "rev-vdW-DF2": [-1.59, 0.01, 12.3, 12.3, 12.3], "r²SCAN+rVV10": [-1.93, 0.01, 12.3, 12.3, 12.3], "optB88-vdW": [-1.54, 0.01, 12.3, 12.3, 12.4], "RPBE": [-1.44, 0.0, 12.4, 12.4, 12.4], "log10_prefactor": 12.4}, {"step": "HI* → HI(g)", "rev-vdW-DF2": [0.33, 0.33, 10.9, 11.3, 11.6], "r²SCAN+rVV10": [0.46, 0.46, 9.6, 10.3, 10.7], "optB88-vdW": [0.36, 0.36, 10.6, 11.1, 11.4], "RPBE": [-0.16, 0.0, 13.0, 13.1, 13.1], "log10_prefactor": 14.3}], "H2*": [{"step": "H2* → H2(g)", "rev-vdW-DF2": [0.04, 0.04, 11.2, 11.1, 11.0], "r²SCAN+rVV10": [0.05, 0.05, 11.1, 11.1, 11.0], "optB88-vdW": [0.05, 0.05, 11.1, 11.0, 11.0], "RPBE": [-0.02, 0.0, 11.9, 11.6, 11.5], "log10_prefactor": 11.4}, {"step": "H2* → 2 H*", "values": "as above"}], "Me-amd*": [{"step": "Me-amd* + HI* → HMe-amd* + I*", "values": "as above"}, {"step": "Me-amd* → CH3NC(CH3)NCH2* + H*", "rev-vdW-DF2": [0.62, 1.21, 1.4, 3.4, 4.8], "r²SCAN+rVV10": [0.46, 1.18, 1.7, 3.6, 5.0], "optB88-vdW": [0.7, 1.29, 0.6, 2.7, 4.2], "RPBE": [0.85, 1.39, -0.5, 1.8, 3.4], "bonds_at_the_saddle": "C–H 1.85 Å", "log10_prefactor": 14.0}]}, "the_precursor_alone": {"about": "One dose and purge of the precursor on the clean face at 400 °C, in rev-vdW-DF2's simulation.", "gases_given_off_less_taken_up_per_nm2": {"CH3NC(CH3)NCH2(g)": 120000, "[Cu(Me-amd)]2(g)": -120000, "HMe-amd(g)": 120000, "H2(g)": 2400, "CH3CHNCH3(g)": 78, "HCN(g)": 76, "CH3NCCH2(g)": 0.046}, "left_on_each_nm2": {"CN*": 2.0}, "one_of_its_routes": "[Cu(Me-amd)]2(g) → 2 Cu(s) + HMe-amd(g) + CH3NC(CH3)NCH2(g)", "steps": [{"step": "[Cu(Me-amd)]2(g) → 2 Cu(Me-amd)*", "values": "as above"}, {"step": "Cu(Me-amd)* → Cu* + Me-amd*", "times": "2", "values": "as above"}, {"step": "Me-amd* → CH3NC(CH3)NCH2* + H*", "values": "as above"}, {"step": "Me-amd* + H* → HMe-amd*", "values": "as above"}, {"step": "HMe-amd* → HMe-amd(g)", "values": "as above"}, {"step": "CH3NC(CH3)NCH2* → CH3NC(CH3)NCH2(g)", "rev-vdW-DF2": [1.54, 1.54, 2.7, 5.4, 7.3], "r²SCAN+rVV10": [2.03, 2.03, -2.5, 1.1, 3.6], "optB88-vdW": [1.55, 1.55, 2.6, 5.3, 7.2], "RPBE": [0.09, 0.09, 13.0, 13.1, 13.1], "log10_prefactor": 19.0}, {"step": "Cu* → Cu(s)", "times": "2", "values": "as above"}]}, "by_thermodynamics": {"about": "Each reactant's most favourable overall reaction by itself or with the film, whatever its rate, among the calculated solids and this network's gases, by rev-vdW-DF2's free energy at 300 °C.", "[Cu(Me-amd)]2": {"reaction": "[Cu(Me-amd)]2(g) → 2 Cu(s) + 7/2 C(s) + 2 N2(g) + 9/2 CH4(g)", "electronic energy, and free energy at 200, 300 and 400 °C with each gas at 1 bar, in eV": {"rev-vdW-DF2": [-3.66, -7.67, -8.4, -9.12], "r²SCAN+rVV10": [-4.01, -8.01, -8.75, -9.47], "optB88-vdW": [-3.77, -7.77, -8.5, -9.22], "RPBE": [-4.33, -8.33, -9.06, -9.79]}, "agreement": "The functionals agree on the sign at 300 °C, where they differ by up to 0.66 eV, or 8% of its mean size."}, "HI": {"reaction": "Cu(s) + HI(g) → CuI(s) + 1/2 H2(g)", "electronic energy, and free energy at 200, 300 and 400 °C with each gas at 1 bar, in eV": {"rev-vdW-DF2": [-0.65, -0.26, -0.19, -0.12], "r²SCAN+rVV10": [-0.72, -0.34, -0.27, -0.2], "optB88-vdW": [-0.77, -0.39, -0.32, -0.25], "RPBE": [-0.27, 0.12, 0.19, 0.26]}, "agreement": "The functionals disagree on the sign at 300 °C, where they differ by up to 0.51 eV, or 210% of its mean size."}, "H2": "none"}, "decomposition_in_the_gas": {"method": "Single points in Gaussian bases in our DFT code, on PBE0-D3(BJ) structures, for the single steps that a search with the learned potential OrbMol-v2 found likeliest. Saddles have transition-state theory's rates, and bonds that break without one a ceiling, from rejoining at every collision. The rates are for 10 Pa of the vapour in 100 Pa of N2, and are forward ones alone, so less is lost where the products rejoin. Surfaces, chains and routes of several steps aren't counted, and can be far faster. Against 5 measured rates of silanes' and aluminium alkyls' eliminations at high pressure, the rates were off by a mean factor of 18.1 in ωB97M-V, 19.8 in PBE0-D3(BJ) and 86.0 in r²SCAN-D4. As free-energy barriers, in ωB97M-V, 8 differences between them of over 0.2 eV (0.68 on average) were 29% off, and 100% had the right sign. So ωB97M-V missed our pass mark (tenfold, with differences under 50% off and 85% right in sign). No transition metal's rate was checked, nor the slowing at low pressure. These rates aren't in the simulation.", "[Cu(Me-amd)]2": {"fastest_at_400_°C": "Cu(Me-amd) → CuH + CH3NC(CH3)NCH2", "doubts": ["These are the rates of the route through single Cu(Me-amd) alone, and neither the vapour's rate nor a ceiling on it: at 300 °C it's mostly oligomers, which may decompose far faster by themselves."], "log10 of the calculated channels' forward rate per second at 200, 300 and 400 °C": {"ωB97M-V": [-14.0, -7.5, -3.3], "PBE0-D3(BJ)": [-16.1, -9.0, -4.3], "r²SCAN-D4": [-18.1, -10.8, -6.0], "ωB97M(2)": [-18.1, -10.6, -5.7], "CCSD(T)": [-17.8, -10.3, -5.5]}, "notes_on_the_results": {"doubts": ["The splitting of Cu2(Me-amd)2 isn't counted as decomposition. In ωB97M-V, under 0.1% of the formula units in 10 Pa are single Cu(Me-amd) at 100 °C, and under 0.1% at 400 °C. The total lacks their reactions with each other, and the oligomers' own channels."]}}, "HI": {"fastest_at_400_°C": "HI → H + I", "log10 of a ceiling on the calculated channels' forward rate per second at 200, 300 and 400 °C": {"ωB97M-V": [-24.1, -18.8, -15.0], "PBE0-D3(BJ)": [-24.3, -18.9, -15.1], "r²SCAN-D4": [-24.6, -19.2, -15.3], "ωB97M(2)": [-24.9, -19.4, -15.6], "CCSD(T)": [-25.1, -19.6, -15.7]}}, "H2": {"fastest_at_400_°C": "H2 → 2 H", "log10 of a ceiling on the calculated channels' forward rate per second at 200, 300 and 400 °C": {"ωB97M-V": [-39.8, -31.6, -25.8], "PBE0-D3(BJ)": [-38.0, -30.1, -24.5], "r²SCAN-D4": [-39.4, -31.3, -25.6], "ωB97M(2)": [-39.8, -31.6, -25.8], "CCSD(T)": [-40.2, -31.9, -26.1]}}}}, "simulated_growth": {"about": "Simulated every 25 °C. Growth is the metal's atoms a nm² in the last cycle, and counts from 0.15. It's unlimited, as in chemical vapour deposition, if it's over 30 or if a dose of the precursor by itself still deposits over a quarter as much after 200 to 1,900 s of it, on the shared steps, which lack any traps or routes that this cycle's add. That deposit may then still be changing, by tenfold or more. What one reactant deposits otherwise is named at about that share, and etching is a net loss of the metal. Such rates assume an endless supply of gas. Self-limited growth needn't be saturated, since the cycle may clear the residues that stop a reactant by itself. A window is where growth is self-limited, the metal's share of the deposit is within 9 at.% of the film's, the precursor doesn't go on depositing with its residues, and no foreign solid is named. One is named only if it's favoured at the end of every dose (in unlimited growth, of the precursor's), among the elements and the incomplete set of compounds, nearly all binary, that were calculated. The face also has to hold over one atom a nm² of each of its foreign elements, even if only in whole ligands, so a solid may be favoured within a window too. Of several, the one that gains most for each of its atoms is named, though another may be more stable. Wherever growth passed those tests as self-limited, up to five cycles were also run with the precursor's dose 100 times as long, and likewise with that of any co-reactant with Al or Zn. The precursor's part of a deposit is its metal, and that co-reactant's is all the rest. Unless that part was then under 4.5 atoms a nm², or under 7.5 times the usual growth, whole runs followed with the dose 10 and 100 times as long, and one that swings gives its mean. A rise from one length to the next is steep if each usual dose's length adds over 0.15 atoms a nm², and over a quarter of the usual growth. Growth doesn't count as self-limited where that part passes 45 atoms a nm² (80 for the precursor on a metal, with a co-reactant of Si or B, or with one of Al or Zn where the precursor alone deposits under 0.15) with or after a steep rise, even if it then levels off. Where the hundredfold dose gave under 45, but over 13.5 and over 22.5 times the usual growth, a dose 1,000 times as long was run too, which counts only if its own rise is steep. All those runs start from the clean face, which a longer dose can poison sooner, so a rise can be missed. The amounts are given up to 400 °C, and not for the further runs. All four functionals put every checked deposition from a halide, a carbonyl or RuO4 too far uphill, by about half of its enthalpy's mean size, so a lack of growth, or etching, may be false even where they agree.", "doubt": "As the precursor lands, a ligand already lets go of much of its hold on the metal, so its binding includes that, and its first barriers aren't those of the whole molecule. Whether a search finds such a form is partly chance, and can make similar precursors' binding differ by over 2 eV. The precursor's carbon has no sink in the model's main runs, so any that stays shuts the face, and limits the growth by assumption. A lack of deposition by the precursor alone, or a window's upper end, is therefore no sign that it's stable. In the other limit, if its carbon can also become graphite with no barrier, which may be too easy, the precursor alone first goes on depositing at 125 °C in rev-vdW-DF2. Only bare C atoms and chains become graphite, so any other fragments can jam the face, and delay that by over 100 K. Up to 400 °C the film is etched as CuI in only some functionals (250 to 400 °C in RPBE), so that may be their error. At 250 °C that gas's vapour pressure is about 1e-9 Pa in rev-vdW-DF2, 1e-13 Pa in r²SCAN+rVV10, 1e-9 Pa in optB88-vdW and 1e-1 Pa in RPBE. Whether rev-vdW-DF2 has a window rests on which adsorbates are assumed to crowd each other.", "rev-vdW-DF2": {"outcomes": {"50 to 100 °C": "self-limited growth", "125 °C": "growth; the deposit rises steeply with a longer dose of [Cu(Me-amd)]2, to several layers", "150 to 375 °C": "unlimited growth", "400 to 525 °C": "unlimited growth, with solid C favoured", "550 to 650 °C": "unlimited growth"}, "°C": [100, 150, 200, 250, 300, 350, 400], "Cu in a cycle": [3.2, 16, 240, 3500, 27000, 120000, 240000], "Cu from the precursor alone, with no sink for its carbon": [0.11, 6.2, 170, 2400, 23000, 120000, 240000], "Cu from the precursor alone, if its residues can form solids, and its carbon graphite, with no barrier": [0.11, 6.2, 170, 2400, 23000, 120000, 240000], "atoms a nm² in a cycle with longer doses of [Cu(Me-amd)]2": {"100 °C": {"times as long": [1, 10, 100], "Cu": [3.2, 6.3, 37]}, "125 °C": {"times as long": [1, 10, 100], "Cu": [5.3, 28, 250]}}, "C left in broken ligands by its first dose": [0.28, 2.1, 1.2, 0.32, 0.34, 1.1, 2.0]}, "r²SCAN+rVV10": {"outcomes": {"50 to 75 °C": "self-limited growth, with solid CuI favoured", "100 to 375 °C": "unlimited growth", "400 to 650 °C": "unlimited growth, with solid C favoured"}, "°C": [100, 150, 200, 250, 300, 350, 400], "Cu in a cycle": [2.6, 34, 330, 5900, 40000, 170000, 240000], "Cu from the precursor alone, with no sink for its carbon": [1.7, 37, 81, 1800, 33000, 170000, 240000], "Cu from the precursor alone, if its residues can form solids, and its carbon graphite, with no barrier": [1.7, 37, 81, 1800, 33000, 170000, 240000], "C left in broken ligands by its first dose": [0.32, 1.7, 4.7, 1.5, 1.5, 2.0, 4.1]}, "optB88-vdW": {"outcomes": {"50 to 75 °C": "self-limited growth, with solid CuI favoured", "100 to 125 °C": "self-limited growth", "150 to 400 °C": "unlimited growth", "425 to 500 °C": "unlimited growth, with solid C favoured", "525 to 650 °C": "unlimited growth"}, "°C": [100, 150, 200, 250, 300, 350, 400], "Cu in a cycle": [2.1, 4.6, 39, 650, 6000, 37000, 170000], "Cu from the precursor alone, with no sink for its carbon": [0.13, 1.8, 30, 490, 5600, 36000, 160000], "Cu from the precursor alone, if its residues can form solids, and its carbon graphite, with no barrier": [0.13, 1.8, 30, 490, 5600, 36000, 160000], "atoms a nm² in a cycle with longer doses of [Cu(Me-amd)]2": {"125 °C": {"times as long": [1, 10, 100], "Cu": [3.2, 5.7, 31]}}, "C left in broken ligands by its first dose": [0, 0.39, 0.29, 0.1, 0.036, 0.19, 0.43]}, "RPBE": {"outcomes": {"50 to 225 °C": "no growth of Cu", "250 to 650 °C": "etching"}, "°C": [100, 150, 200, 250, 300, 350, 400], "Cu in a cycle": [0, 0, -0.011, -0.3, -4.6, -44, -260], "Cu from the precursor alone, with no sink for its carbon": [0, 0, 0, 0, 0, 0.012, 0.12], "Cu from the precursor alone, if its residues can form solids, and its carbon graphite, with no barrier": [0, 0, 0, 0, 0, 0.012, 0.12], "C left in broken ligands by its first dose": [0, 0, 0, 0, 0, 0, 0], "at_225_°C_where_the_cycles_give_no_growth": {"left_on_each_nm2": {"I*": 4.5}}}, "rev-vdW-DF2, if every adsorbate crowds every other": {"50 to 350 °C": "no growth of Cu", "375 to 400 °C": "unlimited growth", "425 to 525 °C": "unlimited growth, with solid C favoured", "550 to 650 °C": "unlimited growth"}, "rev-vdW-DF2, if a metal atom can join or leave the film with one halogen, as at a kink": {"50 to 100 °C": "self-limited growth", "125 °C": "growth; the deposit rises steeply with a longer dose of [Cu(Me-amd)]2, to several layers", "150 to 375 °C": "unlimited growth", "400 to 525 °C": "unlimited growth, with solid C favoured", "550 to 650 °C": "unlimited growth"}}, "one_simulated_cycle": {"about": "Cycle 100 of rev-vdW-DF2's simulation at 100 °C, on each nm². Only the largest amounts are given.", "doses": [{"dose": "[Cu(Me-amd)]2", "gases_given_off_less_taken_up": {"[Cu(Me-amd)]2(g)": -1.6, "HMe-amd(g)": 0.38, "CH3NC(CH3)NCH2(g)": 0.2, "I2(g)": 0.056}, "left_after_its_purge": {"I*": 6.5, "Me-amd*": 2.6}}, {"dose": "HI", "gases_given_off_less_taken_up": {"HMe-amd(g)": 1.2, "HI(g)": -1.1, "I2(g)": 0.3, "CH3NC(CH3)NCH2(g)": 0.0074}, "left_after_its_purge": {"I*": 6.9, "Me-amd*": 1.3, "CH3NC(CH3)NC*": 0.098}}, {"dose": "H2", "gases_given_off_less_taken_up": {"HMe-amd(g)": 1.4, "H2(g)": -0.86, "I2(g)": 0.18}, "left_after_its_purge": {"I*": 6.6}}]}, "simulated_window_up_to_400_°C": {"rev-vdW-DF2": "50 to 100 °C", "r²SCAN+rVV10": "none", "optB88-vdW": "100 to 125 °C", "RPBE": "none", "agreement": "The functionals disagree on whether there is one.", "rev-vdW-DF2, if every adsorbate crowds every other": "none", "rev-vdW-DF2, if a metal atom can join or leave the film with one halogen, as at a kink": "50 to 100 °C", "what the precursor's own deposition leaves of each window if its carbon can also become graphite with no barrier": {"rev-vdW-DF2": "50 to 100 °C", "optB88-vdW": "100 to 125 °C"}, "self-limited growth, without the window's other conditions": {"rev-vdW-DF2": "50 to 100 °C", "r²SCAN+rVV10": "50 to 75 °C", "optB88-vdW": "50 to 125 °C", "RPBE": "none"}}}